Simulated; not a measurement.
{"reaction": "[Cr(CH₃N₅)(OH)(H₂O)₄]²⁺ + CH₂N₅⁻ ⇌ [Cr(CH₃N₅)₂(OH)₂(H₂O)₂]⁺ + H₂O", "what": "Binding of CH₂N₅⁻, to give Cr(III) with 2 × 5-aminotetrazolate, at a net charge of +1", "ligand": {"name": "5-aminotetrazolate", "as_a_neutral_molecule": "CH₃N₅", "SMILES_without_its_movable_protons,_and_with_its_donors_numbered": "Nc1[n-:1][n:2][n:3][n:4]1"}, "about": "An equilibrium in water at 25 °C and infinite dilution, of the sort that decides what wet etches, cleans and polishes dissolve and keep in solution. A complex here has one central atom, and is given in its lowest form found, with whatever number of bound waters that has. Ions and ligands are crossed to fill series, so many of these species would really precipitate, polymerise or react further, or form too slowly to be seen, and none of that is considered.", "series": ["Binding of CH₂N₅⁻, to give M(III) with 2 × 5-aminotetrazolate, at a net charge of +1", "Binding of L, with a charge of −1, to give Cr(III) with 2 × L, at a net charge of +1", "Binding of CH₂N₅⁻, to give Cr(III) with n × 5-aminotetrazolate, at a net charge of +3 − n"], "method": {"solvent": "There are two models of the water, both inside a continuum. The fuller one gives each solute 12 explicit outer waters, beyond any that are bound to its centre. The other has no outer waters. The continuum has no hydrogen bonds, and hydrates small or highly charged ions too weakly, so without outer waters a reaction that neutralises charge is often too favourable by many powers of ten.", "structures": "The learned potential OrbMol-v2, with a cheap continuum and corrections from DFT, searched the number of bound waters, the donors, the protons' places, the shape and the conformation. The lowest forms were then relaxed in B3LYP-D4 by PySCF, in C-PCM water with SMD's radii, with def2-SVP on H to F, def2-TZVP on heavier atoms (less the main groups' f functions), and diffuse functions on N, chalcogens and halogens. They were ranked by their free energy in ωB97M-V, the main method, less 8 kJ/mol for each bound water, which is our estimate of its gain from outer waters. The lowest was given outer waters, as were any close second and any likely form with one or two more bound waters, which may last only among outer ones. The lowest of those was then taken, by that method and the potential's vibrations, or by DFT's own where those were in doubt. It's used in every method. The model with no outer waters uses the form from which that cluster was begun, which needn't be its own lowest. Except under its clusters, a species is described below as it is with no outer waters.", "outer_waters": "The learned potential searched about 250 arrangements of the outer waters on that form, and B3LYP-D4 relaxed the whole of the likeliest cluster in which the solute keeps its protons and ligands. Its vibrations are from one-sided differences of DFT's forces, less the potential's estimate of their anharmonic error. A solute X has the chemical potential of X(H₂O)₁₂, less that of (H₂O)₁₂ at a twelfth of the liquid's concentration. One minimum so stands for the liquid's many arrangements. Bound waters may come off as it relaxes, which leaves more than 12 outer ones, and those further ones are subtracted at water's own chemical potential. The solute's conformation isn't searched again among the waters, so it may keep an inner hydrogen bond that they would really open. A free ligand, or an ion with only water's ligands, usually has the mean of two or three independent searches. Any CCSD(T) value with outer waters is ωB97M-V's, plus what CCSD(T) changes in the reaction without them, in which each proton is for this counted as H₃O⁺ less H₂O. There is none if a species has another form among the waters.", "free_energies": "All methods share the terms for nuclear motion: a rigid rotor with B3LYP-D4's unscaled harmonic vibrations, from differences of its forces, with Grimme's free-rotor entropy for modes under about 100 cm⁻¹. Small imaginary wavenumbers, which waters' nearly free turns often give, count as real. The terms include the spin's multiplicity and the symmetry number, which for a complex and its clusters is that of its donors on the nearest ideal polyhedron, halved if it's chiral and its ligand isn't. A linear complex has the whole molecule's, if that is larger. Other forms, conformers and orbital degeneracy aren't counted. Solutes are at 1 mol/L, and water is the pure liquid.", "energies": "Final energies are single points by PySCF, in the def2-TZVPD basis with density fitting, in SMD's continuum of water at 25 °C, with SMD18's radii for Br and I and at least 2 Å for each metal. Elements past Kr have def2's scalar-relativistic core potentials, and there is no other relativity, no spin–orbit coupling and no counterpoise correction. The second continuum is C-PCM, with 1.2 times the van der Waals radii (1.32 Å for H, and at least 2.4 Å for metals) and no surface tensions. The values in a vacuum are on the same structures. There most ions with two or more negative charges don't bind their last electrons, which only the basis holds in. Open shells are unrestricted. Several fillings of the centre's open shell were tried where its levels lie close.", "water": "With outer waters, a water molecule's chemical potential is the step from (H₂O)₁₂ to (H₂O)₁₃, by the means of about 16 searches of each. Without them, it's that of one molecule in the continuum, at 55.34 mol/L.", "properties": "Charges, spins and Wiberg's bond orders are of ωB97M-V's orbitals in SMD, in intrinsic atomic orbitals that are built on the free atoms' Hartree–Fock orbitals. The frontier levels are that calculation's too, where the lowest empty one is often a diffuse state, and the dipole is about the centre of mass.", "tests": "Of 464 species that were searched again with twice the starts, 13 came out over 14 kJ/mol lower with outer waters, which is 2.5 powers of ten in a constant, and 13 as much higher. The largest fall was 25 kJ/mol. Of 925 searches of outer waters on ions that had several, 1 ended over 25 kJ/mol above their middle one, or the lower of two. Such a stray is left out, but wouldn't be noticed in a complex with a ligand, which nearly always has only one. In 189 reactions with no outer waters, ωB97M-V/def2-QZVPPD was 2.9 kJ/mol from the main method on average (4.2% of their free energies' mean size). In 189 reactions with no outer waters, ωB97M-V by Psi4 was 0.9 kJ/mol from the main method on average (1.3% of their free energies' mean size).", "runs": "The runs below include those on rival forms, whose warnings needn't apply to the forms that are used."}, "results": [{"model": "with 12 outer waters", "equation": "[Cr(CH₃N₅)(OH)(H₂O)₄]²⁺ + CH₂N₅⁻ ⇌ [Cr(CH₃N₅)₂(OH)₂(H₂O)₂]⁺ + H₂O", "known_error": "Against 553 binding constants that were measured, or follow from measured constants, ωB97M-V's values with 12 outer waters were 2.5 powers of ten off on average (50% of their mean size), with a mean error of +1.8. The other methods' average misses were: PBE0-D3(BJ) 3.3, r²SCAN-D4 2.9, CCSD(T) 2.5 (on 131). Between like-charged cases that differ only in the ion or the ligand, the 2741 changes were off by 67% of their measured mean size, and 92% of the 1754 of a power of ten or more had the right sign. Within one oxidation state, the 2708 changes were off by 67% of their measured mean size, and 92% of the 1736 of a power of ten or more had the right sign. The check of ωB97M-V, whose marks were 2 powers of ten, 50% and 85%, was missed. For the 270 with a ligand that we class, like this one, as binding by one donor, the mean error was +0.3, with a standard deviation of 1.9. For the 137 with this case's charges, the mean error was +1.3, with a standard deviation of 2.0. For the 16 with this ion, the mean error was +0.8, with a standard deviation of 3.0. Too few have this ligand to give an error for those.", "scatter": "Independent searches of one solute's outer waters scatter by about 6 kJ/mol, which here is a standard deviation of about 1.5 in the value.", "log₁₀ K of binding": {"ωB97M-V": 5.2, "PBE0-D3(BJ)": 4.6, "r²SCAN-D4": 6.2}, "agreement": "The 3 methods agree in sign, and span 1.6, or 31% of ωB97M-V's value. They share the structures and the model of the water, whose errors aren't in that spread."}, {"model": "with no outer waters", "equation": "[Cr(CH₃N₅)(OH)(H₂O)₄]²⁺ + CH₂N₅⁻ ⇌ [Cr(CH₃N₅)₂(OH)₂(H₂O)₂]⁺ + H₂O", "known_error": "Against 553 binding constants that were measured, or follow from measured constants, ωB97M-V's values with no outer waters were 9.3 powers of ten off on average (185% of their mean size), with a mean error of +9.3. The other methods' average misses were: PBE0-D3(BJ) 10.0, r²SCAN-D4 10.1, LC-ωPBE-D3(BJ) 10.4, CCSD(T) 9.1 (on 188). Between like-charged cases that differ only in the ion or the ligand, the 2741 changes were off by 121% of their measured mean size, and 93% of the 1754 of a power of ten or more had the right sign. Within one oxidation state, the 2708 changes were off by 120% of their measured mean size, and 93% of the 1736 of a power of ten or more had the right sign. The check of ωB97M-V, whose marks were 2 powers of ten, 50% and 85%, was missed. For the 270 with a ligand that we class, like this one, as binding by one donor, the mean error was +6.9, with a standard deviation of 5.1. For the 137 with this case's charges, the mean error was +7.7, with a standard deviation of 4.2. For the 16 with this ion, the mean error was +14.1, with a standard deviation of 9.2. Too few have this ligand to give an error for those.", "log₁₀ K of binding": {"ωB97M-V": 9.0, "PBE0-D3(BJ)": 10.7, "r²SCAN-D4": 10.9, "LC-ωPBE-D3(BJ)": 11.1}, "agreement": "The 4 methods agree in sign, and span 2.1, or 23% of ωB97M-V's value. They share the structures and the model of the water, whose errors aren't in that spread.", "in_another_continuum": {"ωB97M-V in C-PCM": 13.5}}], "free_energy's_parts_kJ_per_mol": {"ωB97M-V energy in a vacuum": -895.5, "ωB97M-V SMD solvation": 817.9, "B3LYP-D4 nuclear motion, with spin and symmetry": 26.4, "total with no outer waters": -51.2, "ωB97M-V change to the model with outer waters": 21.6, "total with 12 outer waters": -29.5}, "species": [{"species": "[Cr(CH₃N₅)(OH)(H₂O)₄]²⁺", "spin": "quartet", "spins_tried": ["quartet"], "ωB97M-V_⟨S²⟩": 3.767, "coordination_number": 6, "shape": "octahedral", "opposite_each_other": ["H₂O and H₂O", "H₂O and OH", "H₂O and ring N (like atom 1) of CH₃N₅"], "bonds_to_the_centre": [{"donor": "ring N (like atom 1) of CH₃N₅", "B3LYP-D4_lengths_Å": [2.043], "ωB97M-V_bond_orders": [0.41]}, {"donor": "OH", "B3LYP-D4_lengths_Å": [1.864], "ωB97M-V_bond_orders": [0.67]}, {"donor": "H₂O", "B3LYP-D4_lengths_Å": [2.024, 2.027, 2.043, 2.07], "ωB97M-V_bond_orders": [0.33, 0.33, 0.3, 0.27]}], "ωB97M-V_charges_e": {"Cr": 1.53, "CH₃N₅": 0.25, "H₂O, on average": 0.18, "OH": -0.51}, "ωB97M-V_spin_on_the_centre": 2.92, "the_ligands'_movable_protons_are_on": {"ring N (like atom 1)": 1}, "most_positive_proton": {"on": "O", "ωB97M-V_charge_e": 0.448, "B3LYP-D4_bond_length_Å": 0.973}, "ωB97M-V_levels_eV": {"highest filled": -9.727, "lowest empty": 0.177}, "ωB97M-V_dipole_D": 11.0, "ωB97M-V_SMD_solvation_energy_kJ_per_mol": -889.3, "B3LYP-D4_zero_point_energy_kJ_per_mol": 472.6, "symmetry_number": 1, "searched": {"relaxations by the learned potential": 660, "constitutions ranked by DFT": 57, "forms that DFT began to relax": 14}, "its_clusters_with_outer_waters": [{"hydrogen_bonds_given_to_the_outer_waters": 9, "hydrogen_bonds_taken_from_them": 2, "ωB97M-V_charge_on_them_e": 0.62, "B3LYP-D4_bonds_to_the_centre_Å": {"ring N (like atom 1) of CH₃N₅": [2.054], "OH": [1.908], "H₂O": [2.008, 2.02, 2.033, 2.052]}, "ωB97M-V_chemical_potential_less_that_with_no_outer_waters_kJ_per_mol": -50.4}]}, {"species": "CH₂N₅⁻", "spin": "singlet", "most_positive_proton": {"on": "N", "ωB97M-V_charge_e": 0.323, "B3LYP-D4_bond_length_Å": 1.018}, "ωB97M-V_most_negative_donor's_charge_e": -0.46, "ωB97M-V_levels_eV": {"highest filled": -8.246, "lowest empty": 1.527}, "ωB97M-V_dipole_D": 6.86, "ωB97M-V_SMD_solvation_energy_kJ_per_mol": -283.6, "B3LYP-D4_zero_point_energy_kJ_per_mol": 131.9, "symmetry_number": 1, "searched": {"relaxations by the learned potential": 176, "constitutions ranked by DFT": 1, "forms that DFT began to relax": 3}, "its_clusters_with_outer_waters": [{"hydrogen_bonds_given_to_the_outer_waters": 1, "hydrogen_bonds_taken_from_them": 5, "ωB97M-V_charge_on_them_e": -0.41, "ωB97M-V_chemical_potential_less_that_with_no_outer_waters_kJ_per_mol": 4.0}, {"hydrogen_bonds_given_to_the_outer_waters": 1, "hydrogen_bonds_taken_from_them": 6, "ωB97M-V_charge_on_them_e": -0.39, "ωB97M-V_chemical_potential_less_that_with_no_outer_waters_kJ_per_mol": 0.6}, {"hydrogen_bonds_given_to_the_outer_waters": 2, "hydrogen_bonds_taken_from_them": 6, "ωB97M-V_charge_on_them_e": -0.38, "ωB97M-V_chemical_potential_less_that_with_no_outer_waters_kJ_per_mol": 3.7}]}, {"species": "[Cr(CH₃N₅)₂(OH)₂(H₂O)₂]⁺", "spin": "quartet", "spins_tried": ["quartet"], "ωB97M-V_⟨S²⟩": 3.769, "coordination_number": 6, "shape": "octahedral", "opposite_each_other": ["H₂O and OH", "H₂O and ring N (like atom 1) of CH₃N₅", "OH and ring N (like atom 1) of CH₃N₅"], "bonds_to_the_centre": [{"donor": "ring N (like atom 1) of CH₃N₅", "B3LYP-D4_lengths_Å": [2.055, 2.111], "ωB97M-V_bond_orders": [0.39, 0.3]}, {"donor": "OH", "B3LYP-D4_lengths_Å": [1.889, 1.909], "ωB97M-V_bond_orders": [0.61, 0.57]}, {"donor": "H₂O", "B3LYP-D4_lengths_Å": [2.087, 2.107], "ωB97M-V_bond_orders": [0.26, 0.25]}], "ωB97M-V_charges_e": {"Cr": 1.45, "CH₃N₅, on average": 0.2, "H₂O, on average": 0.14, "OH, on average": -0.56}, "ωB97M-V_spin_on_the_centre": 2.91, "the_ligands'_movable_protons_are_on": {"ring N (like atom 1)": 2}, "most_positive_proton": {"on": "O", "ωB97M-V_charge_e": 0.438, "B3LYP-D4_bond_length_Å": 0.972}, "ωB97M-V_levels_eV": {"highest filled": -9.495, "lowest empty": 0.611}, "ωB97M-V_dipole_D": 14.62, "ωB97M-V_SMD_solvation_energy_kJ_per_mol": -324.1, "B3LYP-D4_zero_point_energy_kJ_per_mol": 547.1, "symmetry_number": 0.5, "searched": {"relaxations by the learned potential": 308, "constitutions ranked by DFT": 32, "forms that DFT began to relax": 9}, "B3LYP-D4_harmonic_wavenumbers_cm⁻¹": "22 39 55 66 87 94 109 144 162 164 179 181 191 200 226 236 251 261 273 279 288 304 328 334 350 355 374 443 454 496 531 562 579 594 639 647 650 681 703 713 734 753 753 756 771 771 783 1047 1049 1068 1074 1084 1089 1134 1141 1192 1196 1346 1356 1464 1465 1490 1494 1531 1543 1585 1609 1699 1704 3300 3329 3578 3581 3604 3636 3644 3729 3734 3799 3801 3804", "B3LYP-D4_atoms_Å": "Cr 0.000 0.000 0.000; N -2.978 1.805 0.281; C -2.211 1.691 1.360; N -1.034 1.043 1.437; N -0.596 1.148 2.714; N -1.423 1.812 3.418; N -2.443 2.166 2.602; H -2.531 1.521 -0.603; H -3.785 2.421 0.292; N -2.818 -1.310 -1.768; C -2.445 -1.911 -0.645; N -1.412 -1.563 0.144; N -1.367 -2.456 1.159; N -2.297 -3.318 1.051; N -2.992 -3.004 -0.066; H -3.666 -1.592 -2.250; H -2.326 -0.436 -1.996; O 0.986 -1.005 1.567; O -1.037 0.763 -1.409; O 1.425 1.239 -0.052; O 1.066 -1.245 -1.293; H -3.232 2.716 2.944; H -3.795 -3.558 -0.364; H 1.072 -0.438 2.355; H 0.442 -1.767 1.856; H -0.549 1.419 -1.929; H 1.150 2.144 -0.261; H 0.570 -1.562 -2.066; H 1.861 -0.813 -1.650", "its_clusters_with_outer_waters": [{"hydrogen_bonds_given_to_the_outer_waters": 6, "hydrogen_bonds_taken_from_them": 4, "ωB97M-V_charge_on_them_e": 0.18, "B3LYP-D4_bonds_to_the_centre_Å": {"ring N (like atom 1) of CH₃N₅": [2.08, 2.127], "OH": [1.92, 1.935], "H₂O": [2.025, 2.027]}, "ωB97M-V_chemical_potential_less_that_with_no_outer_waters_kJ_per_mol": -35.1}], "the_first_cluster's_B3LYP-D4_atoms_Å": "Cr 0.000 0.000 0.000; N -2.617 2.275 -0.255; C -2.609 1.472 0.812; N -1.694 0.526 1.087; N -2.043 -0.026 2.268; N -3.100 0.523 2.728; N -3.480 1.463 1.842; H -2.032 1.943 -1.035; H -3.453 2.820 -0.448; N -2.796 -1.392 -1.497; C -2.040 -2.230 -0.783; N -0.906 -1.920 -0.126; N -0.497 -3.053 0.490; N -1.302 -4.016 0.254; N -2.275 -3.536 -0.541; H -3.526 -1.780 -2.086; H -2.317 -0.521 -1.777; O 0.964 -0.518 1.706; O -0.906 0.577 -1.592; O 0.784 1.742 0.304; O 1.562 -0.681 -1.094; H -4.339 2.047 1.996; H -3.056 -4.146 -0.886; H 1.698 0.020 2.079; H 1.088 -1.429 2.053; H -0.312 0.748 -2.337; H 0.526 2.376 -0.381; H 1.841 -0.054 -1.823; H 2.396 -0.863 -0.574; O 3.892 -0.920 0.185; H 3.860 -1.381 1.053; H 3.863 0.036 0.407; O 1.119 -3.036 2.810; H 0.468 -2.658 3.448; H 0.596 -3.260 2.008; O -4.336 -5.079 -1.491; H -4.044 -5.774 -2.102; H -4.837 -5.549 -0.805; O -5.716 3.008 2.206; H -6.544 2.502 2.163; H -5.745 3.454 3.068; O 0.803 0.939 4.777; H 0.474 1.538 4.064; H 0.298 0.106 4.665; O 4.542 2.050 -1.667; H 4.247 2.017 -0.727; H 4.729 2.985 -1.841; O 3.392 1.818 0.812; H 3.407 1.524 1.748; H 2.419 1.807 0.578; O 2.338 1.059 -2.944; H 3.161 1.450 -2.552; H 2.620 0.647 -3.774; O -0.632 -1.485 4.253; H -1.144 -1.074 3.515; H -1.294 -1.783 4.895; O 3.055 0.549 3.249; H 3.369 -0.380 3.273; H 2.348 0.639 3.935; O 0.127 2.698 2.739; H 0.337 2.348 1.828; H -0.811 2.935 2.709; O 3.709 -2.111 2.722; H 2.836 -2.562 2.796; H 4.364 -2.724 3.088"}], "run_times": ["a search by a learned potential (OrbMol-v2, with a cheap continuum), with single points by B3LYP-D4 in C-PCM water in PySCF (24 atoms): 325 s on 16 vCPUs (Intel Xeon).", "relaxation of the likeliest forms by B3LYP-D4 in C-PCM water, in PySCF, 3 runs (24 to 29 atoms): 672 to 2,342 s each on 16 vCPUs (AMD EPYC).", "a search by a learned potential (OrbMol-v2, with a cheap continuum), with single points and forces by B3LYP-D4 in C-PCM water in PySCF, 3 runs (24 to 32 atoms): 791 to 2,360 s each on 16 vCPUs (AMD EPYC).", "a search by a learned potential (OrbMol-v2, with a cheap continuum), with single points by B3LYP-D4 in C-PCM water in PySCF, 2 runs (3 to 8 atoms): 18 to 96 s each on 8 vCPUs (AMD EPYC).", "relaxation of the likeliest forms by B3LYP-D4 in C-PCM water, in PySCF, 2 runs (3 to 8 atoms): 17 to 67 s each on 4 vCPUs (AMD EPYC).", "vibrations by B3LYP-D4 in C-PCM water, in PySCF, 2 runs (3 to 8 atoms): 5 to 66 s each on 4 vCPUs (AMD EPYC).", "def2-TZVPD single points in PySCF, in four functionals in SMD water, and in ωB97M-V also in C-PCM and a vacuum, 10 runs (3 to 24 atoms): 11 to 1,517 s each on 4 vCPUs (AMD EPYC, Intel Xeon).", "vibrations by B3LYP-D4 in C-PCM water, in PySCF (24 atoms): 922 s on 16 vCPUs (AMD EPYC).", "a search of outer waters by a learned potential (OrbMol-v2, with a cheap continuum), 5 runs (44 to 65 atoms): 732 to 1,843 s each on 32 vCPUs (AMD EPYC).", "relaxation with outer waters by B3LYP-D4 in C-PCM water, in PySCF, 2 runs (60 to 65 atoms): 1,135 to 2,538 s each on 32 vCPUs (AMD EPYC, Intel Xeon).", "vibrations with outer waters by B3LYP-D4 in C-PCM water, in PySCF, 15 runs (44 to 65 atoms): 1,327 to 3,639 s each on 32 vCPUs (AMD EPYC, Intel Xeon).", "def2-TZVPD single points in PySCF, in three functionals in SMD water (60 atoms): 1,662 s on 32 vCPUs (AMD EPYC).", "relaxation with outer waters by B3LYP-D4 in C-PCM water, in PySCF, 3 runs (44 atoms): 413 to 615 s each on 16 vCPUs (AMD EPYC, Intel Xeon).", "def2-TZVPD single points in PySCF, in three functionals in SMD water, 3 runs (44 atoms): 691 to 751 s each on 16 vCPUs (Intel Xeon).", "def2-TZVPD single points in PySCF, in four functionals in SMD water, and in ωB97M-V also in C-PCM and a vacuum, 4 runs (29 atoms): 1,306 to 1,890 s each on 8 vCPUs (AMD EPYC, Intel Xeon).", "vibrations by B3LYP-D4 in C-PCM water, in PySCF (29 atoms): 1,444 s on 32 vCPUs (AMD EPYC).", "def2-TZVPD single points in PySCF, in three functionals in SMD water (65 atoms): 2,329 s on 60 vCPUs (Intel Xeon)."]}